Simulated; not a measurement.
{"property": "formation energy and charge levels of a defect in a 2D semiconductor or insulator", "host": "monolayer ZrSe₂ (1T)", "formula": "ZrSe2", "defect": "Ga on a site of Se", "symbol": "Ga_Se", "series": ["Atoms on a site of Se, in monolayer ZrSe₂, with what is put in changing", "Monolayers with Ga on the site of an anion, with the host changing"], "method": "Plane-wave PAW DFT in our DFT code, on a free-standing monolayer that repeats only in its plane, with no symmetry and no vibrations. r²SCAN+rVV10 made 88 rough relaxations in a cell of 36 sites at one k-point, from different sites, remade bonds, random moves and net spins, and from the lowest neutral shapes among 120 relaxations in a learned potential. The search had no starts from the learned potential PET-MAD. In 3,051 other cases its starts gave a neutral form over 0.1 eV (4% of a typical gap) below the other first starts' in 1.0%, and such a form of another defect in 2.4%. That test covered only neutral states. r²SCAN+rVV10 relaxed the lowest few at each charge in the main cell of 108 sites at Γ, and HSE06, which has no dispersion here, relaxed the lowest few of those, and each charge's shape at the next. r²SCAN+rVV10 also tried HSE06's lowest. rev-vdW-DF2 relaxed only r²SCAN+rVV10's lowest, or failing that HSE06's. Each of these three functionals has its own lattice, which is held. Forces were brought under 0.025 eV/Å. The charges from −2 to +2 were tried. The screened hybrid is a single point on HSE06's structure. It is r²SCAN with a share of exact exchange that follows the sheet's calculated screening, from 7% at short range to 100% at long range. Spin–orbit coupling is only in the values that name it, which are single points with any moment along the normal. Each listed charge's lowest state in the main cell was tested by our DFT code's search for lower electronic states. A charged cell is corrected to a lone defect by our own form of the dielectric-slab correction (after Komsa and others, Phys. Rev. X 4, 031044), with r²SCAN+rVV10's static polarisabilities and the far atoms' potentials. The large cell has 192 sites.", "lab_check_and_known_error": "This kind missed its lab check for levels, sites and ionisation energies, and passed it for the type of doping. The levels were measured by tunnelling in Mo and W dichalcogenides on substrates, while these sheets are free, and are themselves uncertain by 0.1 to 0.35 eV. With spin–orbit shifts added, HSE06's one-electron levels missed 21 measured depths by 0.30 eV on average (14% of the gap, against a mark of 10%), mostly by being shallower, and ordered 87% of clearly different pairs rightly. Its charge transition levels missed 12 by 0.29 eV (15%), the screened hybrid's by 0.27 (14%), and both ordered only 55% rightly. HSE06 had the measured type of doping in 24 of 26 cases, and the site, shape or spin in 10 of 14, some of them measured on thicker crystals, and two hosts' ionisation energies missed by 3% on average. Before doubtful measurements were set aside those were 25 of 29, 10 of 15 and, for three hosts, 6%. No formation energy was checked against a measurement. In r²SCAN+rVV10, and mostly in Mo and W dichalcogenides, a cell about twice as large moved formation energies and levels by 0.02 eV on average (under 1% of the mean energy or gap), though a shallow carrier's can move by 0.2. In that functional VASP repeated 49 formation energies to 0.02 eV on average (0.7% of their mean size), and 99 levels to under 0.01 eV (0.3% of the gap). In 59 cases from across this kind, a search with three times the starts found an HSE06 state that was over 0.1 eV lower (4% of a typical gap) at 10 of 195 charges, by up to 0.85 eV, though at none in a Mo or W dichalcogenide.", "definitions": "A defect counts as named while its guests stay near their sites and no other atom leaves its own by most of a bond. Other defects of the same atoms, such as swaps, weren't searched in full. Charge transition levels are thermodynamic, between the lowest shapes and spins found at each charge, and include the weakly screened energy of charging a sheet in vacuum. Of the band gaps, only the screened hybrid's and G₀W₀'s have that energy too, so a level just beyond another method's edge (a negative depth) can be inside a free sheet's gap. The screened hybrid's depths can be a few tenths of an eV too large, as its gap is mostly wider than G₀W₀'s and lacks spin–orbit coupling. A substrate or a dielectric would narrow the gap, and make donors and acceptors shallower. A carrier spreads over the cell if its mean weight on the outer half of the atoms is over 60% of that on all. A charge that is only such a carrier isn't counted, and a method that doesn't hold a charge has no value for its levels. A defect that is positive at mid-gap acts as a donor, and one that is negative as an acceptor, while a neutral one may still be a deep trap. There two charges are given where a level lies within 0.1 eV, and a neutral defect's spread carrier counts as given up. The screening length is 2π times the in-plane polarisability. One-electron levels are Kohn–Sham eigenvalues above that method's valence band, aligned by the far atoms with no charge correction. They're among the ten bands on either side of the last filled one, less those that spread over the cell. Without spin or spin–orbit coupling each holds two electrons. HSE06's solid reservoirs have r²SCAN+rVV10's cells, which are scaled to its own minimum unless they hold layers, chains or molecules. In a limit that is rich in one of the host's elements, the monolayer sets the other's, and no further compound is considered. A method in which the monolayer is unstable against its elements has no such limits. Heights count from the bent sheet, and nearest atoms are in Å from the defect's middle, with z along the normal. Moments are Hirshfeld's. A small v is a vacancy.", "notes": ["Ga_Se(+1) has another spin within 0.05 eV in HSE06, so its spin is undecided.", "Ga_Se(+1) ended with other moments in r²SCAN+rVV10 with spin–orbit coupling than it started with.", "Ga_Se(0) has another spin within 0.05 eV in HSE06, so its spin is undecided.", "At the charge -1, HSE06 didn't hold a further electron at the defect.", "At the charge -2, r²SCAN+rVV10 didn't hold a further electron at the defect.", "The charge +3 wasn't tried, and may be stable too."], "host_values": {"lattice_constants_Å": {"HSE06": [3.792], "r²SCAN+rVV10": [3.793], "rev-vdW-DF2": [3.777]}, "bonds_in_HSE06_Å": {"Zr–Se": [2.69]}, "band_gap_eV": {"HSE06": 1.21, "screened hybrid": 1.82, "r²SCAN+rVV10": 0.84, "rev-vdW-DF2": 0.46, "r²SCAN+rVV10 with spin–orbit coupling": 0.69, "G₀W₀ from r²SCAN, on HSE06's structure": 1.74}, "valence_band_from_the_vacuum_eV": {"HSE06": -6.18, "screened hybrid": -6.5, "r²SCAN+rVV10": -5.99, "rev-vdW-DF2": -5.76, "r²SCAN+rVV10 with spin–orbit coupling": -5.83}, "static_screening_length_in_r²SCAN+rVV10_Å": 169.1, "carriers_trapped_by_the_perfect_sheet": {"about": "In the same cells and methods, the sheet with no defect was searched for a pair of holes or of electrons that traps itself, from joined atoms and broken bonds, and in HSE06 for a single carrier, from a few distortions. A positive depth means that they are lower trapped than in the band, and a negative one that the state is metastable. No barrier to trapping was calculated, and none of this was checked against a measurement.", "states": [{"carriers": "two holes", "structure_in_HSE06": "Of the host's atoms, these have drawn together: Se–Se from 3.79 to 2.39 Å. Of the host's atoms, these have drawn apart: Se–Zr from 2.69 to 3.69 Å (×2). The sheet bends by 0.3 Å across the cell.", "transition": "(+2/0)", "above_the_valence_band_eV": {"HSE06": -0.48, "screened hybrid": -0.25, "r²SCAN+rVV10": -0.73}}]}, "formation_energy_eV_per_formula_unit": {"HSE06": -4.71, "r²SCAN+rVV10": -4.49, "rev-vdW-DF2": -3.9}}, "formation_energy_when_neutral_eV": {"caution": "Some of these results are doubtful; see the notes after them.", "from solid Ga (Cmce) and solid Se (P3_121)": {"HSE06": 3.62, "r²SCAN+rVV10": 3.53, "rev-vdW-DF2": 2.64, "r²SCAN+rVV10 in the large cell": 3.66}, "on the two limits": "They are lower bounds, since a guest's own compounds with the host's elements may form first, which can raise them by several eV.", "Zr-rich, with Ga from solid Ga (Cmce)": {"HSE06": 1.27, "r²SCAN+rVV10": 1.29, "rev-vdW-DF2": 0.7}, "Se-rich, with Ga from solid Ga (Cmce)": {"HSE06": 3.62, "r²SCAN+rVV10": 3.53, "rev-vdW-DF2": 2.64}, "notes_on_the_results": {"caution": ["A carrier spreads over the cell, so this value depends on the cell's size. In r²SCAN+rVV10 it moves by +0.30 eV from Γ to the zone's boundary."]}}, "charge_with_the_Fermi_level_at_mid_gap": {"HSE06": "+2", "screened hybrid": "+2", "r²SCAN+rVV10": "+2 or +1", "rev-vdW-DF2": "+1"}, "charges_stable_within_the_gap": {"HSE06": [2, 1, 0], "screened hybrid": [2, 1, 0]}, "charge_transition_levels": [{"transition": "(+2/+1)", "caution": "Some of these results are doubtful; see the notes after them.", "from_the_vacuum_eV": {"HSE06": -5.41, "screened hybrid": -5.44, "r²SCAN+rVV10": -5.54, "rev-vdW-DF2": -5.72, "r²SCAN+rVV10 with spin–orbit coupling": -5.54, "r²SCAN+rVV10 in the large cell": -5.52}, "above_the_valence_band_eV": {"HSE06": 0.77, "screened hybrid": 1.06, "r²SCAN+rVV10": 0.45, "rev-vdW-DF2": 0.04, "r²SCAN+rVV10 with spin–orbit coupling": 0.3, "r²SCAN+rVV10 in the large cell": 0.47}, "below_the_conduction_band_eV": {"HSE06": 0.43, "screened hybrid": 0.76, "r²SCAN+rVV10": 0.39, "rev-vdW-DF2": 0.41, "r²SCAN+rVV10 with spin–orbit coupling": 0.39, "r²SCAN+rVV10 in the large cell": 0.38}, "notes_on_the_results": {"caution": ["A carrier spreads over the cell, so this is a shallow, band-like level whose depth is mostly set by the cell's size, above all in the screened hybrid. In r²SCAN+rVV10 it moves by +0.04 eV from Γ to the zone's boundary."]}}, {"transition": "(+1/0)", "caution": "Some of these results are doubtful; see the notes after them.", "from_the_vacuum_eV": {"HSE06": -5.17, "screened hybrid": -5.2, "r²SCAN+rVV10": -5.32, "rev-vdW-DF2": -5.46, "r²SCAN+rVV10 with spin–orbit coupling": -5.31, "r²SCAN+rVV10 in the large cell": -5.3}, "above_the_valence_band_eV": {"HSE06": 1.0, "screened hybrid": 1.29, "r²SCAN+rVV10": 0.67, "rev-vdW-DF2": 0.3, "r²SCAN+rVV10 with spin–orbit coupling": 0.52, "r²SCAN+rVV10 in the large cell": 0.69}, "below_the_conduction_band_eV": {"HSE06": 0.2, "screened hybrid": 0.53, "r²SCAN+rVV10": 0.17, "rev-vdW-DF2": 0.15, "r²SCAN+rVV10 with spin–orbit coupling": 0.17, "r²SCAN+rVV10 in the large cell": 0.15}, "notes_on_the_results": {"caution": ["A carrier spreads over the cell, so this is a shallow, band-like level whose depth is mostly set by the cell's size, above all in the screened hybrid. In r²SCAN+rVV10 it moves by +0.06 eV from Γ to the zone's boundary."]}}], "agreement_of_the_methods": "HSE06, r²SCAN+rVV10 and rev-vdW-DF2 agree on the sign of the formation energy from the elements, and span 0.98 eV, or 27% of the largest. HSE06, screened hybrid, r²SCAN+rVV10 and rev-vdW-DF2 disagree on its charge at mid-gap, though a level lies close to there. From the vacuum, the 4 functionals' (+2/+1) levels span 0.31 eV, or 26% of HSE06's gap. From the vacuum, the 4 functionals' (+1/0) levels span 0.29 eV, or 24% of HSE06's gap.", "states": [{"charge": 2, "method": "HSE06", "net_spin_μB": 1, "structure": "One Ga lies 0.92 Å outwards and 1.19 Å sideways from a site of Se, with 2 Se at 2.84 Å and 2 Zr at 3.46 Å. From it, that site's other neighbours are 1 Zr at 4.52 Å. The sheet bends by 0.3 Å across the cell.", "largest_moments_μB": ["Ga 0.34", "Zr 0.18", "Zr 0.17", "Zr 0.06"], "Bader_charges_e": ["Ga +0.38"], "one_electron_levels_in_the_gap_eV": {"HSE06": ["0.59: up, filled, 41% on Zr, 33% on Ga, 26% on Se"], "r²SCAN+rVV10 with spin–orbit coupling": ["0.31: filled"]}, "charge_correction_eV": 1.71, "nearest_atoms": ["Ga 0.51 -0.30 2.19", "Se 3.13 0.30 1.28", "Se 1.30 -2.87 1.28", "Zr -2.65 1.53 -0.48", "Zr 1.56 1.50 -0.58", "Zr -0.51 -2.11 -0.58", "Se 1.34 3.40 1.27", "Se -2.27 -2.86 1.27", "Se -4.17 0.32 1.31", "Se -2.37 3.45 1.31", "Se -2.41 -0.76 -1.83", "Se -0.54 2.47 -1.83", "Zr 3.31 -1.91 -0.30", "Se 1.41 -0.82 -1.90"], "next_states_found": [{"higher_by_eV": {"HSE06": 0.28}, "net_spin_μB": 1, "structure": "One Ga lies 0.24 Å outwards and 1.30 Å sideways from a site of Se, with 2 Se at 2.66 Å and 2 Zr at 3.08 Å. From it, that site's other neighbours are 1 Zr at 4.29 Å. The sheet bends by 0.3 Å across the cell."}]}, {"charge": 1, "method": "HSE06", "net_spin_μB": 2, "structure": "One Ga lies 0.81 Å outwards and 1.18 Å sideways from a site of Se, with 2 Se at 2.81 Å and 2 Zr at 3.38 Å. From it, that site's other neighbours are 1 Zr at 4.46 Å. The sheet bends by 0.3 Å across the cell.", "largest_moments_μB": ["Ga 0.37", "Zr 0.19", "Zr 0.19", "Zr 0.06", "Zr 0.06", "Zr 0.06"], "Bader_charges_e": ["Ga +0.33"], "electrons_spread_over_the_cell": 1, "one_electron_levels_in_the_gap_eV": {"HSE06": ["0.53: up, filled, 39% on Zr, 35% on Ga, 26% on Se"], "r²SCAN+rVV10 with spin–orbit coupling": ["0.27: filled"]}, "charge_correction_eV": 0.47, "nearest_atoms": ["Ga 0.00 0.59 2.09", "Se -1.83 2.57 1.29", "Se 1.83 2.58 1.29", "Zr 0.00 -3.06 -0.46", "Zr 2.07 0.61 -0.57", "Zr -2.08 0.61 -0.57", "Se -3.61 -0.54 1.27", "Se 3.61 -0.53 1.28", "Se 1.80 -3.77 1.32", "Se -1.81 -3.77 1.32", "Se 1.86 -1.70 -1.81", "Se -1.86 -1.70 -1.82", "Zr 0.00 3.83 -0.30", "Se 0.00 1.63 -1.90"], "next_states_found": [{"higher_by_eV": {"HSE06": 0.02}, "net_spin_μB": 0, "structure": "One Ga lies 0.94 Å outwards and 1.29 Å sideways from a site of Se, with 2 Se at 2.77 Å and 2 Zr at 3.43 Å. From it, that site's other neighbours are 1 Zr at 4.61 Å. The sheet bends by 0.3 Å across the cell."}]}, {"charge": 0, "method": "HSE06", "net_spin_μB": 3, "structure": "One Ga lies 0.75 Å outwards and 1.17 Å sideways from a site of Se, with 2 Se at 2.80 Å and 2 Zr at 3.33 Å. From it, that site's other neighbours are 1 Zr at 4.41 Å. The sheet bends by 0.3 Å across the cell.", "largest_moments_μB": ["Ga 0.39", "Zr 0.20", "Zr 0.20", "Zr 0.09", "Zr 0.09", "Zr 0.07", "Zr 0.07"], "Bader_charges_e": ["Ga +0.29"], "electrons_spread_over_the_cell": 2, "one_electron_levels_in_the_gap_eV": {"HSE06": ["0.47: up, filled, 37% on Ga, 37% on Zr, 26% on Se"], "r²SCAN+rVV10 with spin–orbit coupling": ["0.22: filled"]}, "nearest_atoms": ["Ga 0.50 -0.30 2.03", "Se 1.32 -2.87 1.29", "Se 3.15 0.30 1.30", "Zr -2.65 1.53 -0.45", "Zr 1.58 1.49 -0.57", "Zr -0.50 -2.11 -0.57", "Se -2.26 -2.86 1.27", "Se 1.35 3.40 1.28", "Se -2.36 3.45 1.33", "Se -4.17 0.33 1.33", "Zr 3.32 -1.91 -0.29", "Se -0.54 2.46 -1.81", "Se -2.40 -0.76 -1.81", "Se 1.43 -0.82 -1.90"], "next_states_found": [{"higher_by_eV": {"HSE06": 0.01}, "net_spin_μB": 1, "structure": "One Ga lies 0.80 Å outwards and 1.20 Å sideways from a site of Se, with 2 Se at 2.80 Å and 2 Zr at 3.35 Å. From it, that site's other neighbours are 1 Zr at 4.46 Å. The sheet bends by 0.3 Å across the cell. Its moments are opposed (a broken-symmetry state), so this isn't a true gap between multiplets."}]}], "lowest_neutral_shapes_of_the_search": [{"method": "r²SCAN+rVV10, roughly, in the small cell", "above_the_lowest_eV": 0.0, "net_spin_μB": 1, "structure": "One Ga lies 0.82 Å outwards and 1.37 Å sideways from a site of Se, with 2 Se at 2.73 Å and 2 Zr at 3.36 Å. From it, that site's other neighbours are 1 Zr at 4.60 Å."}, {"method": "r²SCAN+rVV10, roughly, in the small cell", "above_the_lowest_eV": 0.07, "net_spin_μB": 1, "structure": "One Ga lies 1.39 Å from the sheet's middle plane, in a hollow, with 3 Se at 2.64 (×2) and 2.82 Å and 3 Zr at 2.82 (×2) and 3.34 Å. A site of Se is empty, and around it Zr–Zr is 4.22 (×2) and 4.54 Å, against 3.79 Å in the perfect sheet."}, {"method": "r²SCAN+rVV10, roughly, in the small cell", "above_the_lowest_eV": 0.12, "net_spin_μB": 1, "structure": "One Ga lies 0.75 Å outwards and 1.20 Å sideways from a site of Se, with 2 Se at 2.75 Å and 1 Zr at 3.01 Å. From it, that site's other neighbours are 2 Zr at 4.02 Å."}, {"method": "r²SCAN+rVV10, roughly, in the small cell", "above_the_lowest_eV": 0.17, "net_spin_μB": 3, "structure": "One Ga lies 0.23 Å outwards from a site of Se, with 3 Zr at 2.92 and 2.96 (×2) Å."}], "run_times": ["r²SCAN+rVV10 single point in our DFT code (36 atoms): 15 s on 4 vCPUs (AMD EPYC).", "r²SCAN+rVV10 rough relaxations of the search, up to eight in turn, in our DFT code, 18 runs (36 atoms): 66 to 3,835 s each on 4 vCPUs (AMD EPYC 9755).", "relaxations with a learned potential, and not DFT (36 atoms): 3 s on one shared H100.", "r²SCAN+rVV10 single point in our DFT code, 5 runs (108 atoms): 42 to 245 s each on 16 vCPUs (AMD EPYC, AMD EPYC 9755).", "r²SCAN+rVV10 relaxation in our DFT code, 17 runs (108 atoms): 205 to 2,244 s each on 16 vCPUs (AMD EPYC 9755).", "HSE06 single point in our DFT code (108 atoms): 16 s on one H200.", "HSE06 relaxation in our DFT code, 10 runs (108 atoms): 18 to 61 s each on one H100.", "HSE06 search for a lower electronic state in our DFT code, 4 runs (108 atoms): 38 to 101 s each on one H100.", "r²SCAN+rVV10 search for a lower electronic state in our DFT code, 4 runs (108 atoms): 592 to 2,265 s each on 16 vCPUs (AMD EPYC 9755).", "screened hybrid single point in our DFT code (108 atoms): 32 s on one H200.", "screened hybrid single point with a search for a lower electronic state in our DFT code, 3 runs (108 atoms): 109 to 195 s each on one H100.", "rev-vdW-DF2 single point in our DFT code (108 atoms): 57 s on 16 vCPUs (AMD EPYC).", "rev-vdW-DF2 relaxation with a search for a lower electronic state in our DFT code, 3 runs (108 atoms): 450 to 696 s each on 16 vCPUs (AMD EPYC 9755, Intel Xeon Platinum 8259CL).", "r²SCAN+rVV10 spin–orbit single point in our DFT code (108 atoms): 15 s on one H200.", "r²SCAN+rVV10 spin–orbit single point with a search for a lower electronic state in our DFT code, 3 runs (108 atoms): 42 to 70 s each on one H100.", "r²SCAN+rVV10 single point in our DFT code (192 atoms): 14 s on one H200.", "r²SCAN+rVV10 relaxation in our DFT code, 3 runs (192 atoms): 31 to 47 s each on one H100."]}